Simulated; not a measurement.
{"series": "Knocking GeCl off Si₀.₅Ge₀.₅(100)-(2×1), with one Cl on each dimer atom, from atom 51", "what_changes": "the kick's angle from the normal, at one azimuth", "about": "These values are gathered from the members' own records, and the series may have further members that aren't given here. A pair of members is compared in the methods that have both. The methods disagree on it if two put it in opposite orders, each by more than any stated margin, and it's otherwise too close to tell if one is within that margin. Signs are counted likewise. A percentage is null where the mean size is within the margin. Agreement between methods doesn't show that they're right.", "quantities": [{"quantity": "the least kick that takes it off, in eV", "methods_and_checks": ["Molecular dynamics in r²SCAN in VASP, on few k-points, with each threshold found to within 3%. Where surfaces are compared, each has one site, chosen for its few bonds to the host, and beside a foreign atom if any is. It needn't be the easiest site. A group's atoms all get the same velocity, and the threshold for a recoil of just one of them could be quite different. A sample was searched again in other functionals. Three thresholds in r²SCAN were checked against electron-beam damage. A threshold's largest part is the energy to free an atom, which was checked by 24 elements' cohesive energies, without zero-point or spin–orbit terms. In r²SCAN those are a mean of 0.36 eV (6%) off, and the differences between elements 0.51 eV (25%), of which 94% have the right sign. The three thresholds meet the marks that were set beforehand, and those differences miss theirs, of 20%. Neither check has a surface of this sort, so it's unchecked."], "members": [{"member": "0°", "r²SCAN": 6.81}, {"member": "25°", "r²SCAN": 6.84}, {"member": "50°", "note": "After a weaker kick it comes back while moving fast sideways, and might then bounce off.", "r²SCAN": 7.9}]}, {"quantity": "the frozen removal energy, in eV", "methods_and_checks": ["In VASP, on few k-points. The energy to take the kicked atoms far away with every atom frozen, theirs and the slab's, as single points on the r²SCAN structure. The slab and the free atoms are each neutral, and each the lowest that a few starting spins led to. The other methods start from r²SCAN's electronic states, and only rVV10 has long-range dispersion. Nothing relaxes, so it's more than a desorption energy. It can't be measured."], "members": [{"member": "0°", "r²SCAN": 5.07, "r²SCAN+rVV10": 5.34, "PBEsol": 5.0, "RPBE": 4.05, "HSE06": 5.11}, {"member": "25°", "r²SCAN": 5.07, "r²SCAN+rVV10": 5.34, "PBEsol": 5.0, "RPBE": 4.05, "HSE06": 5.11}, {"member": "50°", "r²SCAN": 5.07, "r²SCAN+rVV10": 5.34, "PBEsol": 5.0, "RPBE": 4.05, "HSE06": 5.11}], "agreement": {"margin": 0.1, "all methods": {"on_each_member's_sign": {"agree": 3, "disagree": 0}, "on_each_pair's_order": {"agree": 0, "disagree": 0, "too_close_to_tell": 3}}, "r²SCAN+rVV10 against r²SCAN": {"on_each_member's_sign": {"agree": 3, "disagree": 0}, "on_each_pair's_order": {"agree": 0, "disagree": 0, "too_close_to_tell": 3}, "mean_difference": 0.27, "mean_absolute_difference_as_percent_of_the_mean_size": 5.3, "mean_absolute_difference_in_changes_between_members_as_percent_of_their_mean_size": null}, "PBEsol against r²SCAN": {"on_each_member's_sign": {"agree": 3, "disagree": 0}, "on_each_pair's_order": {"agree": 0, "disagree": 0, "too_close_to_tell": 3}, "mean_difference": -0.07, "mean_absolute_difference_as_percent_of_the_mean_size": 1.4, "mean_absolute_difference_in_changes_between_members_as_percent_of_their_mean_size": null}, "RPBE against r²SCAN": {"on_each_member's_sign": {"agree": 3, "disagree": 0}, "on_each_pair's_order": {"agree": 0, "disagree": 0, "too_close_to_tell": 3}, "mean_difference": -1.02, "mean_absolute_difference_as_percent_of_the_mean_size": 20.1, "mean_absolute_difference_in_changes_between_members_as_percent_of_their_mean_size": null}, "HSE06 against r²SCAN": {"on_each_member's_sign": {"agree": 3, "disagree": 0}, "on_each_pair's_order": {"agree": 0, "disagree": 0, "too_close_to_tell": 3}, "mean_difference": 0.04, "mean_absolute_difference_as_percent_of_the_mean_size": 0.8, "mean_absolute_difference_in_changes_between_members_as_percent_of_their_mean_size": null}}}]}